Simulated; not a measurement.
{"formula": "C9H14O4S", "space_group": "P-1", "property": "spin–orbit splittings at the band edges", "method": {"name": "r²SCAN with spin–orbit coupling", "program": "dft", "known_error": "In our tests on 11 semiconductors with no atom heavier than tellurium, r²SCAN's split-off energies were typically 5% under the measured ones (in Carrier and Wei, arXiv:cond-mat/0403409), while its gaps are usually too narrow, and its spin splittings have had only one test against measurement (Sakano et al., arXiv:1205.3005)."}, "notes": ["The bands, and so the gap, were made self-consistent with spin–orbit coupling, with no atom moved.", "The crystal has an inversion, which with time reversal keeps every level twofold, so no band's spins are split.", "Coordinates of k are in the reciprocal axes of the conventional cell.", "The remaining notes are on the crystal's structure and ground state.", "In a crystal of molecules, the gap in r²SCAN+rVV10 was typically 35 to 45% narrower than by G₀W₀ in our tests."], "structure": {"cell": {"a": 5.714, "b": 7.597, "c": 11.883, "alpha": 84.86, "beta": 78.42, "gamma": 71.21}, "sites": [["C", "2i", 0.0352, 0.2644, 0.1147], ["C", "2i", 0.0826, 0.1506, 0.7926], ["C", "2i", 0.2285, 0.7414, 0.8303], ["C", "2i", 0.2531, 0.7164, 0.4505], ["C", "2i", 0.2544, 0.8312, 0.708], ["C", "2i", 0.2873, 0.0184, 0.7154], ["C", "2i", 0.3068, 0.8657, 0.9016], ["C", "2i", 0.3211, 0.0379, 0.8369], ["C", "2i", 0.4154, 0.5448, 0.8314], ["H", "2i", 0.0326, 0.3173, 0.0262], ["H", "2i", 0.0898, 0.8804, 0.1722], ["H", "2i", 0.0893, 0.3584, 0.161], ["H", "2i", 0.0622, 0.2969, 0.7772], ["H", "2i", 0.1779, 0.1285, 0.1121], ["H", "2i", 0.202, 0.8545, 0.4101], ["H", "2i", 0.2458, 0.6133, 0.3942], ["H", "2i", 0.3642, 0.4548, 0.7805], ["H", "2i", 0.3936, 0.0701, 0.6418], ["H", "2i", 0.4382, 0.6792, 0.474], ["H", "2i", 0.4162, 0.7429, 0.6516], ["H", "2i", 0.4143, 0.4876, 0.9188], ["H", "2i", 0.3928, 0.4557, 0.2053], ["H", "2i", 0.4402, 0.1104, 0.8586], ["O", "2i", 0.0327, 0.8639, 0.6539], ["O", "2i", 0.0919, 0.5319, 0.6282], ["O", "2i", 0.2224, 0.2124, 0.4565], ["O", "2i", 0.359, 0.82, 0.9963], ["S", "2i", 0.0228, 0.713, 0.573]], "relaxed_in": "r²SCAN+rVV10", "starting_structure": "a measured one from the Crystallography Open Database"}, "values": {"r²SCAN_gap_without_the_coupling_eV": 4.27, "r²SCAN_gap_with_the_coupling_eV": 4.27, "valence_top_at": "zone-boundary point k = (0.5, 0, 0.5)", "conduction_bottom_at": "zone-boundary point k = (0, 0.5, 0)", "valence_spin_splitting_meV": 0, "valence_spin_splitting_coefficient_α_eV_Å": 0, "conduction_spin_splitting_meV": 0, "conduction_spin_splitting_coefficient_α_eV_Å": 0}, "ground_state": {"method": "r²SCAN+rVV10", "program": "dft", "energy_above_hull_meV_per_atom": 199, "magnetic_order": "none"}, "notes_on_the_results": {"notes": ["Without the coupling, neither edge is a threefold level that lies clear of the other bands, so no split-off energy is given.", "The remaining notes are on the crystal's structure and ground state.", "Its volume ends 8% smaller than in the measured structure from which it began. The calculation leaves out thermal and zero-point expansion."]}, "run_times": {"this_property": ["r²SCAN single point, 2 runs (56 atoms): 5 s (24 k-points) and 14 s (100 k-points) on 16 vCPUs (AMD EPYC).", "r²SCAN single point with band energies, 2 runs (56 atoms, 24 k-points): 12 s (bands at 54 k-points) and 16 s (bands at 109 k-points) on 16 vCPUs (AMD EPYC).", "r²SCAN+SOC single point with band energies (56 atoms, 24 k-points, with a search for the band edges over many further k-points): 19 s on 16 vCPUs (AMD EPYC).", "Together these used 18 vCPU-minutes."]}}